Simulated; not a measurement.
{"series": "Ions by the loss of X from B(AsH3)X3, in the gas", "what_changes": "the ligand X", "about": "These values are gathered from the members' own records, and the series may have further members that aren't given here. A pair of members is compared in the methods that have both. The methods disagree on it if two put it in opposite orders, each by more than any stated margin, and it's otherwise too close to tell if one is within that margin. Signs are counted likewise. A percentage is null where the mean size is within the margin. Agreement between methods doesn't show that they're right.", "quantities": [{"quantity": "the threshold at 0 K of dissociative attachment, with the electron on what is lost, in eV"}, {"quantity": "the threshold at 0 K of dissociative ionisation, in eV", "methods_and_checks": ["A threshold is the least energy that an electron has to bring for the parts at rest, with no barrier or resonance calculated, and a negative one means that the step gives out energy. Single points in PySCF, in a triple-zeta basis with diffuse functions (quadruple zeta for CCSD(T)), on ωB97X-D3(BJ) structures, with a shared spin–orbit shift and, unless the value is vertical, zero-point energy. A member may never have been made. Each ion has the lowest form that any start reached. Other isomers weren't searched for, and may lie lower. The check that follows covers only the members that are marked as within it. On 16 measured thresholds of dissociative ionisation (of halomethanes, three hydrides and three carbonyls), ωB97M-V is off by a mean of 0.25 eV (2.1%), which passes the limit of 3% that was set beforehand, as do its trends."], "members": [{"member": "e⁻ + BH3(AsH3) → BH2(AsH3)⁺ + H + 2 e⁻ (X = H)", "ωB97M-V": 10.54, "PBE0-D3(BJ)": 10.55, "r²SCAN-D4": 10.62, "B2GP-PLYP-D3(BJ)": 10.41, "CCSD(T)": 10.52}, {"member": "e⁻ + BMe3(AsH3) → BMe2(AsH3)⁺ + CH3 + 2 e⁻ (X = Me)", "note": "BMe3(AsH3) has its AsH3 only loosely held, 3.4 Å from B at the nearest, with no true bond.", "ωB97M-V": 9.37, "PBE0-D3(BJ)": 9.19, "r²SCAN-D4": 9.11, "B2GP-PLYP-D3(BJ)": 9.2, "CCSD(T)": 9.36}, {"member": "e⁻ + BCl3(AsH3) → BCl2(AsH3)⁺ + Cl + 2 e⁻ (X = Cl)", "ωB97M-V": 10.58, "PBE0-D3(BJ)": 10.59, "r²SCAN-D4": 10.58, "B2GP-PLYP-D3(BJ)": 10.49, "CCSD(T)": 10.55}], "agreement": {"margin": 0.05, "all methods": {"on_each_member's_sign": {"agree": 3, "disagree": 0}, "on_each_pair's_order": {"agree": 2, "disagree": 0, "too_close_to_tell": 1}}, "PBE0-D3(BJ) against ωB97M-V": {"on_each_member's_sign": {"agree": 3, "disagree": 0}, "on_each_pair's_order": {"agree": 2, "disagree": 0, "too_close_to_tell": 1}, "mean_difference": -0.0533, "mean_absolute_difference_as_percent_of_the_mean_size": 0.7, "mean_absolute_difference_in_changes_between_members_as_percent_of_their_mean_size": 15.7}, "r²SCAN-D4 against ωB97M-V": {"on_each_member's_sign": {"agree": 3, "disagree": 0}, "on_each_pair's_order": {"agree": 2, "disagree": 0, "too_close_to_tell": 1}, "mean_difference": -0.06, "mean_absolute_difference_as_percent_of_the_mean_size": 1.1, "mean_absolute_difference_in_changes_between_members_as_percent_of_their_mean_size": 28.1}, "B2GP-PLYP-D3(BJ) against ωB97M-V": {"on_each_member's_sign": {"agree": 3, "disagree": 0}, "on_each_pair's_order": {"agree": 2, "disagree": 0, "too_close_to_tell": 1}, "mean_difference": -0.13, "mean_absolute_difference_as_percent_of_the_mean_size": 1.3, "mean_absolute_difference_in_changes_between_members_as_percent_of_their_mean_size": 6.6}, "CCSD(T) against ωB97M-V": {"on_each_member's_sign": {"agree": 3, "disagree": 0}, "on_each_pair's_order": {"agree": 2, "disagree": 0, "too_close_to_tell": 1}, "mean_difference": -0.02, "mean_absolute_difference_as_percent_of_the_mean_size": 0.2, "mean_absolute_difference_in_changes_between_members_as_percent_of_their_mean_size": 1.7}}}, {"quantity": "the threshold at 0 K of dissociative attachment, with the electron on what remains, in eV"}]}